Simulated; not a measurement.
{"formula": "Cu2CoGa", "space_group": "P4/mmm", "property": "electric field gradients and quadrupole couplings", "method": {"name": "r²SCAN", "program": "dft", "known_error": "In our tests on 74 crystals, none a known magnet or with a U, 83 quadrupole couplings lay typically 10% from the measured ones, but small ones can be far off, and in four salts with nearly degenerate d orbitals Fe's Mössbauer splittings were mostly 1.6 to 3 times too large."}, "notes": ["The gradients are for atoms at rest. Vzz is the tensor's principal value of largest size. A coupling is the size of eQVzz/h, for the isotope's tabulated quadrupole moment Q (Stone, IAEA, INDC(NDS)-0833, 2021).", "The gradients are those of the magnetic state, whose order, uneven filling of the orbitals or slight distortion can give a site a gradient or an asymmetry that the structure's symmetry forbids. Where it makes a site's atoms differ, the largest is given. An NQR line leaves out the hyperfine field of that order, which would split it.", "The remaining notes are on the crystal's structure and ground state.", "r²SCAN puts the magnetic metals Cr, Fe and Co too low in energy beside many of their compounds, so one that has been made can seem unstable, most of all where that element is among its competing phases.", "r²SCAN can give a metal moments that are too large, or that the real one lacks, and can choose the wrong order."], "caution": "Some of these results are doubtful; see the notes after them.", "values": {"sites": {"Cu": {"Vzz_1e21_V_per_m2": -3.94, "asymmetry": 0.66, "Vzz_axis": "at right angles to c", "isotope": "63Cu", "quadrupole_coupling_size_MHz": 20.9, "highest_NQR_line_MHz": 11.2}, "Co": {"Vzz_1e21_V_per_m2": -3.02, "asymmetry": 0.0, "isotope": "59Co", "quadrupole_coupling_size_MHz": 30.7, "highest_NQR_line_MHz": 6.58}, "Ga": {"Vzz_1e21_V_per_m2": 2.5, "asymmetry": 0.0, "isotope": "69Ga", "quadrupole_coupling_size_MHz": 10.3, "highest_NQR_line_MHz": 5.16}}}, "structure": {"cell": {"a": 3.587, "c": 3.737}, "sites": [["Cu", "2e", 0, 0.5, 0.5], ["Co", "1a", 0, 0, 0], ["Ga", "1c", 0.5, 0.5, 0]], "relaxed_in": "r²SCAN", "starting_structure": "a calculated one from the Alexandria database"}, "ground_state": {"method": "r²SCAN", "program": "dft", "energy_above_hull_meV_per_atom": 53, "magnetic_order": "ferromagnetic"}, "notes_on_the_results": {"notes": ["By Löwdin's projections, Cu's d orbitals hold 9.74 electrons, and dxy + dx²−y² − (dxz + dyz)/2 − dz² is −0.03, with z along the axis of Vzz. These counts move charge from anions to cations, so they compare only between sites with like neighbours, and to about 0.03 electron. A positive imbalance makes Vzz more positive, but uneven p orbitals, which aren't counted, often outweigh it.", "At Co and Ga, a coarser mesh of k-points may change the gradient by up to a quarter, or by 0.04 × 10²¹ V/m² where it is small."]}, "run_times": {"this_property": ["r²SCAN single point with electric field gradients, 2 runs (4 atoms, spin-polarised): 55 s (7,680 k-points) and 1.9 min (20,328 k-points) on 16 vCPUs (AMD EPYC).", "r²SCAN single point (4 atoms, 4,312 k-points, spin-polarised): 1.9 min on 4 vCPUs (AMD EPYC).", "Together these used 53 vCPU-minutes."]}}